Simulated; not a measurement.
{"material": "amorphous SiO₂/largely crystalline HfO₂ with an oxide layer of 50% Dy and 50% Sr", "family": "dipole layers between amorphous silica and largely crystalline hafnia", "design": {"dopant": "Dy", "codopant": "Sr", "share": 50}, "added_cations_1e14_per_cm2": {"Dy": 3.63, "Sr": 3.63}, "method": "Learned potentials made this structure. NEP89 quenched the two films, and PET-MAD relaxed them, and then, with every mass set to 25 u, melted the middle of the stack at 5000 K, held it at 3200 K for 4.5 ps, cooled it to 1400 K in 9 ps and then to 100 K, and relaxed it. r²SCAN in our DFT code at 500 eV (PAW, Γ point, dipole correction) then relaxed it for up to 12 steps, towards 0.12 eV/Å. Atoms tagged 0 stayed where the potentials put them, and those tagged 2 moved as one body. The undoped stacks' and crystalline oxides' values were calculated beforehand in our DFT code, with the same PAW files. A threshold shift is the vacuum step of a blank, which is the same stack with a layer of HfO₂, less this stack's. The learned potential is poor for open 4f shells, so it melted Y in place of Dy, and only the DFT relaxation tells the two apart. There Dy is trivalent, with its 4f electrons held in the core, so their levels are left out of the gap.", "check_against_measurements": "This method missed its check: for six elements, differences between mean shifts were 0.32 V off, where 0.25 was allowed and predicting no change gives 0.44. That supports a large change's direction, and not its size. The other quantities are unchecked. Measured with Dy alone, in other stacks: about −0.25 V from a 1 nm cap, of which an unknown share reached the interface (Van Elshocht et al., Journal of Vacuum Science and Technology B 27, 209, 2009). Measured with Sr alone, in other stacks: the most negative of five caps of unknown dose (Kirsch et al., Applied Physics Letters, 2008), whose shifts were 0.25 to 0.6 V in size (Sivasubramani et al., VLSI Symposium 2007).", "limits": "There is no silicon channel, gate metal or fixed charge, and the layer was put at the interface by hand. The potentials have no explicit long-range electrostatics. PET-MAD's energies favour large dipoles more than r²SCAN's do, so it probably exaggerates differences between layers. The slab's free faces can set its gap. The melt's height is fixed by an assumed volume for each oxide, which the added thickness mostly repeats.", "note": "This is one small glass. Its step scatters from glass to glass by 0.6 to 1.2 V, depending on the layer, so only the mean of many is a prediction. A state's shares are as our DFT code divides it among the atoms, and another division would give other shares.", "caution": "Some of these results are doubtful; see the notes after them.", "zero_of_the_shifts": "The blank only adds HfO₂ to HfO₂, which should shift nothing, yet its vacuum step lies 0.26 ± 0.05 V from that of the stack with no layer, for an unknown cause. So the zero of these shifts is unsure by about that much, and those from the blank were mostly more negative than the measured ones.", "threshold_shift_of_all_cells_V": {"mean": -0.905, "standard_error": 0.085, "cells": 127, "mean_from_the_stack_with_no_layer": -0.65}, "r2SCAN": {"vacuum_step_hafnia_less_silica_eV": 0.592, "slab_gap_eV": 2.914, "highest_filled_state_shares": {"O": 0.95, "Si": 0.01, "Hf": 0.01, "Dy": 0.02, "Sr": 0.01}, "lowest_empty_state_shares": {"O": 0.69, "Si": 0.3, "Hf": 0.0, "Dy": 0.0, "Sr": 0.0}, "threshold_shift_V": -2.177, "largest_force_left_eV_per_angstrom": 0.104, "dopants": {"Dy": {"effective_coordination_number": 5.57, "oxygen_bond_angstrom": 2.276, "share_of_its_oxygens_on_Si": 0.3, "share_of_its_oxygens_on_Hf": 0.65}, "Sr": {"effective_coordination_number": 5.09, "oxygen_bond_angstrom": 2.519, "share_of_its_oxygens_on_Si": 0.44, "share_of_its_oxygens_on_Hf": 0.5}}, "Si_O_Si_bridges": 44, "oxygens_on_one_Si": 7, "O_O_bonds": 0}, "structure_from_the_learned_potentials": {"cell_angstrom": [10.5, 10.5, 29.0], "elements": "O O Si O O O O Si O O O Si O O O Si O Si Si O O O O O O O Si O Si Si O O O Si O O Si O Si O Si O O O O Si O O Si O Si O O O O Si O O Si O O Si Si O O Si Si O Si Si O O O Hf O Hf O Hf Hf Hf Hf Hf O O O O O Hf O O O O O O O Hf O Hf O Hf O Hf O O Hf O Hf O Hf O O O Hf O O O O Hf O O O O O Hf O Hf Hf O O O Hf O Hf O O O O Hf O Hf O O O O O Dy O O Dy O O Sr O Dy O Sr Sr Sr O O Dy O", "tags": "011101100111100111110100110110010101000001100110000011000111101100001101111222121222221211121211222122211122121111222122121211211211111122222121111111111111111111", "positions_angstrom": [[8.967, 6.445, 8.172], [10.47, 9.984, 12.815], [1.465, 3.236, 11.771], [6.337, 6.712, 12.54], [9.405, 0.626, 8.058], [8.594, 5.606, 12.516], [9.228, 4.785, 10.228], [9.169, 3.607, 6.303], [5.308, 5.463, 5.344], [4.717, 2.197, 13.854], [0.682, 7.528, 13.119], [7.85, 7.006, 12.008], [4.247, 6.086, 14.137], [7.286, 8.563, 7.936], [1.901, 3.538, 7.585], [0.286, 0.412, 11.612], [9.228, 0.66, 10.808], [2.063, 4.359, 8.95], [9.876, 10.387, 9.382], [3.129, 9.29, 9.685], [4.008, 9.13, 7.425], [3.652, 4.712, 9.174], [6.119, 5.39, 7.777], [0.86, 5.498, 8.845], [8.563, 8.174, 12.872], [7.546, 0.739, 12.98], [3.455, 10.267, 8.42], [8.495, 2.954, 11.886], [4.238, 8.376, 10.517], [6.698, 5.622, 6.225], [3.082, 10.198, 5.263], [0.822, 10.496, 10.118], [2.336, 0.606, 7.596], [10.049, 8.536, 13.567], [7.866, 4.524, 5.878], [0.978, 1.737, 12.109], [9.377, 0.523, 6.431], [7.292, 7.122, 5.869], [1.704, 3.716, 5.982], [3.676, 7.601, 5.129], [1.979, 0.696, 6.001], [5.407, 9.661, 10.764], [6.42, 4.876, 14.624], [3.804, 6.419, 7.309], [4.608, 0.813, 8.943], [4.369, 2.936, 12.515], [6.835, 1.384, 10.419], [8.884, 2.026, 5.979], [8.414, 7.812, 8.846], [9.402, 3.874, 7.888], [4.685, 5.792, 8.5], [0.396, 0.261, 5.854], [1.666, 3.39, 10.185], [2.812, 3.504, 12.59], [2.661, 4.949, 5.419], [9.754, 5.168, 8.793], [0.123, 4.007, 5.621], [0.288, 4.206, 12.316], [7.91, 1.459, 11.646], [5.242, 4.291, 12.273], [7.894, 7.367, 10.385], [7.172, 8.71, 6.302], [9.267, 4.366, 11.76], [4.478, 1.72, 11.382], [8.358, 9.813, 5.933], [4.127, 9.036, 5.808], [3.829, 6.07, 5.726], [2.122, 2.226, 5.426], [5.566, 5.491, 13.38], [5.336, 0.762, 10.361], [5.762, 9.239, 5.636], [9.618, 8.832, 9.165], [3.982, 7.983, 16.55], [7.457, 3.046, 18.464], [3.549, 1.583, 16.687], [3.865, 9.373, 22.336], [0.363, 5.492, 23.816], [2.112, 1.536, 23.44], [4.058, 10.159, 16.348], [7.36, 4.129, 22.346], [5.729, 5.69, 19.74], [2.113, 6.788, 23.444], [9.103, 5.539, 21.864], [7.365, 7.936, 23.871], [9.101, 0.288, 21.853], [0.363, 7.934, 23.867], [3.775, 9.516, 20.242], [0.362, 4.126, 22.342], [7.298, 9.525, 20.139], [0.306, 9.951, 20.143], [9.385, 1.918, 18.588], [5.616, 8.258, 22.055], [7.427, 6.847, 19.969], [2.112, 5.538, 21.861], [9.487, 7.208, 18.488], [3.786, 8.185, 18.64], [7.36, 2.684, 23.869], [7.362, 9.375, 22.336], [9.109, 3.012, 22.052], [9.054, 5.682, 19.757], [9.112, 8.258, 22.052], [0.362, 9.374, 22.338], [7.357, 0.242, 23.81], [0.373, 4.637, 20.146], [7.571, 8.069, 18.266], [1.436, 6.795, 15.711], [9.108, 1.538, 23.438], [5.611, 3.012, 22.055], [2.137, 0.265, 19.656], [5.614, 5.54, 21.863], [3.796, 1.508, 19.858], [5.814, 0.248, 15.573], [0.26, 3.322, 18.045], [5.582, 2.187, 18.23], [3.864, 0.239, 23.809], [2.114, 3.009, 22.05], [0.363, 2.682, 23.862], [8.923, 0.245, 19.644], [5.61, 0.289, 21.851], [3.863, 7.933, 23.867], [7.432, 4.307, 20.256], [2.113, 8.259, 22.052], [1.916, 7.186, 18.668], [5.614, 6.788, 23.449], [5.228, 9.806, 18.135], [3.563, 2.891, 18.276], [5.611, 1.534, 23.439], [2.362, 9.697, 17.915], [2.057, 4.402, 18.079], [0.355, 0.241, 23.809], [5.56, 0.539, 19.677], [7.318, 1.547, 19.901], [2.283, 5.563, 19.738], [8.667, 9.766, 17.866], [5.593, 7.233, 18.384], [1.643, 1.944, 18.686], [7.36, 5.492, 23.826], [9.112, 6.789, 23.448], [3.86, 2.681, 23.869], [3.863, 4.125, 22.343], [2.11, 0.286, 21.856], [6.308, 4.774, 18.034], [3.863, 5.491, 23.818], [3.934, 4.246, 20.019], [3.935, 6.731, 20.091], [2.667, 7.721, 14.027], [9.048, 4.497, 18.145], [7.427, 7.139, 16.522], [5.533, 2.585, 15.83], [0.177, 3.486, 16.139], [4.796, 7.062, 9.613], [2.174, 4.536, 15.384], [7.631, 2.681, 16.452], [5.399, 6.178, 16.378], [9.906, 8.927, 15.126], [8.643, 4.959, 15.74], [5.255, 10.191, 13.298], [8.302, 0.355, 15.648], [3.282, 9.714, 14.568], [3.749, 8.07, 11.987], [0.587, 8.106, 17.09], [4.21, 4.176, 16.634]]}, "structure_after_r2SCAN": {"cell_angstrom": [10.5, 10.5, 29.0], "elements": "O O Si O O O O Si O O O Si O O O Si O Si Si O O O O O O O Si O Si Si O O O Si O O Si O Si O Si O O O O Si O O Si O Si O O O O Si O O Si O O Si Si O O Si Si O Si Si O O O Hf O Hf O Hf Hf Hf Hf Hf O O O O O Hf O O O O O O O Hf O Hf O Hf O Hf O O Hf O Hf O Hf O O O Hf O O O O Hf O O O O O Hf O Hf Hf O O O Hf O Hf O O O O Hf O Hf O O O O O Dy O O Dy O O Sr O Dy O Sr Sr Sr O O Dy O", "tags": "011101100111100111110100110110010101000001100110000011000111101100001101111222121222221211121211222122211122121111222122121211211211111122222121111111111111111111", "positions_angstrom": [[8.967, 6.445, 8.172], [10.576, 9.856, 12.735], [1.511, 3.161, 11.73], [6.41, 6.579, 12.475], [9.405, 0.626, 8.058], [8.673, 5.534, 12.493], [9.252, 4.716, 10.213], [9.169, 3.607, 6.303], [5.308, 5.463, 5.344], [4.679, 2.086, 13.802], [0.832, 7.391, 12.962], [7.923, 6.927, 11.99], [4.341, 5.804, 14.013], [7.286, 8.563, 7.936], [1.901, 3.538, 7.585], [0.361, 0.333, 11.572], [9.277, 0.604, 10.801], [2.055, 4.356, 8.954], [9.899, 10.372, 9.366], [3.158, 9.276, 9.683], [4.008, 9.13, 7.425], [3.64, 4.718, 9.163], [6.119, 5.39, 7.777], [0.86, 5.498, 8.845], [8.682, 8.077, 12.827], [7.507, 0.628, 12.888], [3.455, 10.267, 8.42], [8.536, 2.872, 11.876], [4.29, 8.355, 10.492], [6.698, 5.622, 6.225], [3.082, 10.198, 5.263], [0.865, 10.476, 10.049], [2.336, 0.606, 7.596], [10.212, 8.376, 13.473], [7.866, 4.524, 5.878], [1.066, 1.65, 12.073], [9.377, 0.523, 6.431], [7.292, 7.122, 5.869], [1.704, 3.716, 5.982], [3.676, 7.601, 5.129], [1.979, 0.696, 6.001], [5.494, 9.597, 10.654], [6.569, 4.646, 14.46], [3.804, 6.419, 7.309], [4.608, 0.813, 8.943], [4.425, 2.831, 12.45], [6.902, 1.345, 10.328], [8.884, 2.026, 5.979], [8.414, 7.812, 8.846], [9.402, 3.874, 7.888], [4.685, 5.792, 8.5], [0.396, 0.261, 5.854], [1.654, 3.336, 10.138], [2.888, 3.454, 12.478], [2.661, 4.949, 5.419], [9.754, 5.168, 8.793], [0.123, 4.007, 5.621], [0.329, 4.104, 12.295], [7.931, 1.392, 11.603], [5.37, 4.116, 12.129], [7.926, 7.339, 10.371], [7.172, 8.71, 6.302], [9.31, 4.283, 11.743], [4.53, 1.603, 11.346], [8.358, 9.813, 5.933], [4.127, 9.036, 5.808], [3.829, 6.07, 5.726], [2.122, 2.226, 5.426], [5.688, 5.294, 13.264], [5.411, 0.704, 10.312], [5.762, 9.239, 5.636], [9.628, 8.826, 9.125], [4.063, 7.595, 16.345], [7.585, 2.62, 18.308], [3.646, 1.236, 16.559], [3.975, 8.89, 22.152], [0.473, 5.008, 23.632], [2.222, 1.053, 23.256], [4.141, 9.818, 16.25], [7.47, 3.646, 22.162], [5.837, 5.254, 19.561], [2.223, 6.305, 23.26], [9.213, 5.056, 21.681], [7.475, 7.453, 23.687], [9.21, -0.195, 21.669], [0.472, 7.451, 23.683], [3.886, 9.069, 20.054], [0.472, 3.642, 22.158], [7.419, 9.081, 19.944], [0.423, 9.492, 19.933], [9.5, 1.482, 18.403], [5.725, 7.775, 21.872], [7.523, 6.405, 19.812], [2.222, 5.055, 21.677], [9.588, 6.79, 18.35], [3.882, 7.75, 18.464], [7.47, 2.2, 23.685], [7.472, 8.892, 22.153], [9.219, 2.529, 21.869], [9.154, 5.25, 19.598], [9.222, 7.775, 21.869], [0.471, 8.89, 22.154], [7.467, -0.242, 23.627], [0.477, 4.188, 19.957], [7.673, 7.659, 18.138], [1.438, 6.484, 15.599], [9.218, 1.055, 23.255], [5.721, 2.529, 21.871], [2.253, -0.154, 19.512], [5.724, 5.057, 21.679], [3.919, 1.074, 19.706], [5.868, -0.048, 15.423], [0.371, 2.903, 17.897], [5.701, 1.789, 18.088], [3.974, -0.244, 23.626], [2.224, 2.526, 21.866], [0.473, 2.199, 23.678], [9.049, -0.186, 19.474], [5.72, -0.194, 21.667], [3.973, 7.45, 23.683], [7.543, 3.86, 20.074], [2.223, 7.776, 21.868], [2.0, 6.788, 18.521], [5.724, 6.304, 23.265], [5.364, 9.386, 17.962], [3.667, 2.485, 18.166], [5.72, 1.051, 23.256], [2.481, 9.305, 17.752], [2.164, 3.99, 17.919], [0.464, -0.242, 23.625], [5.684, 0.108, 19.518], [7.444, 1.103, 19.733], [2.378, 5.149, 19.571], [8.815, 9.329, 17.702], [5.696, 6.824, 18.223], [1.752, 1.53, 18.562], [7.469, 5.009, 23.643], [9.221, 6.306, 23.265], [3.969, 2.198, 23.685], [3.973, 3.642, 22.16], [2.22, -0.197, 21.673], [6.465, 4.379, 17.849], [3.972, 5.008, 23.634], [4.035, 3.815, 19.862], [4.04, 6.292, 19.9], [2.764, 7.445, 14.047], [9.166, 4.076, 17.985], [7.542, 6.788, 16.364], [5.633, 2.251, 15.745], [0.297, 3.11, 15.994], [4.829, 7.052, 9.576], [2.292, 4.23, 15.339], [7.753, 2.313, 16.286], [5.522, 5.806, 16.227], [10.105, 8.729, 15.035], [8.779, 4.643, 15.636], [5.18, 10.073, 13.187], [8.377, 0.011, 15.536], [3.294, 9.467, 14.499], [3.858, 8.041, 11.969], [0.637, 7.81, 17.03], [4.333, 3.845, 16.54]]}, "notes_on_the_results": {"known_limit": "Where our DFT code holds a lanthanide's 4f shell in the core, it uses pslibrary's PAW files with an added f projector. That projector was set by agreement with VASP, so a repeat in VASP isn't wholly independent. "}, "run_times": ["melt and quench of 2 cells with the learned potential PET-MAD, 64 runs (162 atoms): 2,756 to 5,917 s each on 4 vCPUs (AMD EPYC, Intel Xeon).", "r²SCAN relaxation in our DFT code, 128 runs (162 atoms): 117 to 657 s each on 16 vCPUs (AMD EPYC, Intel Xeon).", "HSE06 single point in our DFT code, 3 runs (162 atoms): 577 to 1,061 s each on 16 vCPUs (AMD EPYC, Intel Xeon)."]}